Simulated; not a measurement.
{"formula": "Mg2Pt3O8", "space_group": "C2/m", "property": "point defect", "of": {"defect": "F on O's site", "site": ["O", "4i", 0.3961, 0, 0.6274]}, "method": {"name": "r²SCAN supercell at one k-point, searched from several starting structures in PBEsol, corrected for its size, and set against HSE06's band edges", "program": "VASP 6.6.1, with our DFT code for the band edges and the permittivity, and pydefect 0.10.1 for the correction"}, "notes": ["A charge more negative than −1 would be unusual for this defect, and isn't counted. Its last electrons may be trapped on the host's atoms beside it. Whether a charge more negative than −1 is stable isn't known, since that turns on an energy that this method can't give.", "Each charge's spin was chosen at a k-point that splits degenerate levels, and in PBEsol unless another came close there, so a higher one may be the true one. Only the nearest neighbours are listed, so longer bonds may be left out. In such a compound of Pt, HSE06's gap may be too wide as well as too narrow, and the levels' depths err with it. The edges' error also passes into the formation energies of charged states, and of those with a shallow or localised carrier.", "The remaining notes are on the crystal's structure and ground state.", "In our tests on compounds of Rh, Ir, Pd, Pt or Au with oxygen or a halogen, the gap in r²SCAN was typically 30 to 50% narrower than HSE06's, which may itself be too wide."], "caution": "Some of these results are doubtful; see the notes after them.", "values": {"host_band_gap_eV": 3.04, "stable_charges": [1, 0, -1], "further_charges_may_be_stable": true, "transition_levels": [{"charges": "+1/0", "above_valence_band_eV": 1.48, "below_conduction_band_eV": 1.56}, {"charges": "0/-1", "above_valence_band_eV": 2.25, "below_conduction_band_eV": 0.79}], "formation_energy_with_fermi_level_at_valence_band_top_eV": {"+1": 0.73, "0": 2.21, "-1": 4.46}, "formation_energy_with_fermi_level_in_mid_gap_eV": 2.21, "growth_for_these_energies": {"chemical_potentials_from_elements_at_0_K_eV": {"F": -2.9, "O": -0.38}, "in_equilibrium_with": ["the phases into which the crystal would decompose, in its place", "solid PtO₂ from the Materials Project", "solid Mg₂PtO₄ (structure by analogy)", "solid MgF₂ from the Materials Project", "solid MgPt₃O₆ from the Materials Project"]}, "unpaired_electrons": {"+1": 0, "0": 1, "-1": null}, "capture_of_a_carrier": {"charge_before": 1, "captures": "electron", "zero_phonon_line_eV": 1.57, "relaxation_energy_eV": 0.78, "mean_phonon_energy_meV": 44, "huang_rhys_factor": 17.8, "classical_barrier_to_nonradiative_capture_eV": 0.2, "emission_peak_if_radiative_eV": 0.78, "emission_width_at_300_K_eV": 0.53}}, "structure": {"cell": {"a": 9.634, "b": 6.03, "c": 5.297, "beta": 100.75}, "sites": [["Mg", "4i", 0.2976, 0, 0.9202], ["Pt", "2a", 0, 0, 0], ["Pt", "4h", 0, 0.2516, 0.5], ["O", "4i", 0.1046, 0, 0.3645], ["O", "4i", 0.3961, 0, 0.6274], ["O", "8j", 0.1224, 0.2276, 0.8574]], "relaxed_in": "r²SCAN", "starting_structure": "a calculated one from the Alexandria database"}, "ground_state": {"method": "r²SCAN", "program": "our DFT code", "energy_above_hull_meV_per_atom": 35, "magnetic_order": "none"}, "notes_on_the_results": {"notes": ["Charges from +1 to −3 were calculated, in a supercell of 78 atoms whose images lie 9.6 Å apart. There, at one mean-value k-point, away from Γ, VASP relaxed 24 defect structures with PBEsol, and then, with r²SCAN, the best at each charge that the defect held. A relaxation stops, often at its first step in the second functional, once it is predicted to gain under 4 meV more in the first or 8 meV in the second, and that gain is counted. One that runs out of steps may have up to 50 meV left. The size correction (after Kumagai and Oba) uses a static permittivity of 7.3 to 10.3 by axis. Of three sites it is on the one that is lowest at a charge of +1, by 0.40 and 0.78 eV in PBEsol. Its other charges were started only there, and on another site its levels may differ.", "Aligned by the mean electrostatic potential, HSE06's valence-band top lies 0.91 eV below r²SCAN's, and its conduction-band bottom 0.44 eV above r²SCAN's, whose gap is 1.69 eV with the supercell's settings. These values leave out spin–orbit coupling, which widens the ground state's gap by 0.04 eV. Unless it is said below, a deep level stays put while those edges move, so its depth changes by that edge's shift.", "At a charge of +1, it has 1 Mg at 1.99 Å and 2 Pt at 2.12 Å, where O had 1 Mg at 1.96 Å and 2 Pt at 1.99 Å. At a charge of 0, with one unpaired electron and 88% of the atoms' spin on one Pt and one O, it has 1 Mg at 1.90 Å and 1 Pt at 2.06 Å, where O had 1 Mg at 1.96 Å and 2 Pt at 1.99 Å (of which 1 Pt is now 2.45 Å away), and lies 0.4 Å off the site. At a charge of −1, it has 1 Mg at 1.85 Å and 1 Pt at 2.05 Å, where O had 1 Mg at 1.96 Å and 2 Pt at 1.99 Å (of which 1 Pt is now 2.72 Å away), and lies 0.7 Å off the site. At a charge of −2, with one unpaired electron and 58% of the atoms' spin on one Pt, it has 1 Mg at 1.86 Å and 1 Pt at 2.05 Å, where O had 1 Mg at 1.96 Å and 2 Pt at 1.99 Å (of which 1 Pt is now 2.72 Å away), and lies 0.7 Å off the site, and one O atom has moved 0.7 Å away from the defect's site.", "By these energies the crystal can't form from O₂ at 1000 K and 1 bar (−1.10 eV for O), so, of the growths that its competing phases allow, the one that needs the least of that gas is taken, whether or not it is the best. These energies put the crystal 35 meV per atom above its competing phases of other formulas, so it is taken as level with them, which narrows the chemical potentials' range or fixes them.", "At a charge of +1 the defect can capture an electron from the conduction-band bottom, which frees 1.57 eV. The atoms then move, by 2.7 amu^½ Å in mass-weighted distance, and give 0.78 eV to phonons, so the emission peaks at 0.78 eV. Of that relaxation, 0.12 eV is the correction for the cell's size, mostly for the ions' polarisation beyond it. The motion and its forces are only those within the cell. By the forces that set off that motion, the phonons' mean energy is 44 meV, and so the Huang–Rhys factor is 18. That makes the band 0.44 eV wide at half its height in the cold, and 0.53 eV at 300 K. The two states' parabolas cross 0.20 eV up, which is the classical barrier to capture without light. Any error in HSE06's gap passes into these energies. Stiff modes rule the phonons' mean energy, so the Huang–Rhys factor is a lower bound. The electron is taken from its band's edge, though by this method it first traps itself in this crystal, by 0.55 eV, which would lower the zero-phonon line by as much. In our tests in GaN, this method's emission peaks were 0.15 to 0.9 eV too low.", "The spin isn't settled, since with two unpaired electrons the charge of −1 lies only about 0.03 eV higher than with none.", "These numbers aren't settled, and are only for information. With the Fermi level at the valence-band top, the formation energy came out at 7.20 eV at a charge of −2 and 10.31 eV at −3. Counted from the valence-band top, the runs put the level (−1/−2) at 2.75 eV.", "The remaining notes are on the crystal's structure and ground state.", "Another structure of this formula, one built by analogy with a form of Ca₂Pt₃O₈, in space group R-3m, lies 8 meV per atom below the crystal."], "on_the_method": {"known_error": "Twenty donors' levels were 0.15 eV from measured ones on average, but the seven deeper than 0.1 eV were 0.4 off and the worst 1.4; formation energies were 0.5 eV off for Schottky and Frenkel pairs, nearly all in halides, and a like calculation of neutral oxygen vacancies was 0.8 eV off."}}, "run_times": {"this_property": ["Our DFT code, r²SCAN single point (13 atoms, 72 k-points): 11 s on 4 vCPUs (Intel Xeon).", "Our DFT code, HSE06 single point with band energies (13 atoms, 75 k-points, bands at 6 k-points): 98 s on 16 vCPUs (Intel Xeon).", "Our DFT code, r²SCAN single point with band energies (13 atoms, 135 k-points, bands at 4 k-points): 14 s on 4 vCPUs (Intel Xeon).", "Our DFT code, r²SCAN DFPT Γ-point phonons, permittivity and Born charges with their ground state (13 atoms, 5×5×5 k-mesh, further k-points of its own for the field's response): 51 s on 16 vCPUs (AMD EPYC).", "pydefect, finite-size charge corrections, 27 runs: 2 to 3 s each on 4 vCPUs, summing to 59 s.", "Its runs, timed or not, include those on the perfect crystal, and any on an element, but not those behind its hull of competing phases."]}}